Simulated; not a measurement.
{"material": "amorphous Ta₅₂Sc₂₆Hf₁₇Si₅ oxide", "nominal_atomic_percent": {"Hf": 5.43, "O": 68.05, "Sc": 8.31, "Si": 1.6, "Ta": 16.61}, "how_its_cells_were_made": "The learned potential PET-MAD-S 1.6 cooled 6 melts of about 98 atoms (starting temperature 3800 to 4500 K) at 85 to 98 K/ps, with its pressure corrected to DFT's, to 45% of their starting temperature, and then to 300 K in a few ps. VASP, in r²SCAN+rVV10 without spin, then relaxed each glass's atoms and volume at 0 K. Springs kept the hot anions from pairing. So fast a quench leaves more disorder than a real glass has, and the composition may really crystallise or unmix.", "cell": "Number 2 of 6. One cell's values scatter about the glass's.", "atoms_in_the_cell": {"Hf": 6, "O": 70, "Sc": 9, "Si": 1, "Ta": 17}, "structure": {"method": "A learned potential's quench, last relaxed in r²SCAN+rVV10 by our DFT code.", "cubic_cell_side_angstrom": 10.923, "positions_angstrom": {"Hf": [[10.36, 1.33, 0.4], [7.53, 1.32, 8.25], [0.38, 6.53, 0.59], [8.38, 6.62, 3.97], [4.19, 7.05, 10.42], [5.64, 8.73, 5.13]], "O": [[3.6, 9.9, 3.6], [6.31, 4.42, 7.35], [6.18, 10.51, 4.28], [3.31, 10.91, 9.19], [10.23, 8.0, 6.77], [5.9, 3.68, 1.03], [6.15, 9.58, 1.56], [4.17, 5.16, 6.67], [10.18, 2.68, 9.95], [4.32, 10.24, 6.12], [3.34, 2.87, 6.3], [2.23, 3.29, 3.29], [1.36, 5.72, 4.48], [8.36, 8.31, 2.61], [5.21, 0.58, 0.32], [1.11, 9.32, 8.58], [0.71, 5.06, 1.79], [9.37, 6.16, 0.58], [4.92, 4.74, 4.23], [5.23, 8.01, 6.96], [7.03, 3.29, 5.06], [6.85, 6.47, 10.89], [1.51, 1.42, 0.55], [5.2, 8.77, 10.03], [9.57, 4.69, 3.83], [8.54, 4.93, 9.3], [4.67, 5.27, 9.71], [1.29, 9.09, 4.23], [1.71, 0.42, 6.77], [2.74, 7.33, 2.67], [7.83, 8.79, 10.91], [3.41, 7.61, 8.56], [10.15, 7.43, 4.08], [6.44, 2.69, 9.3], [0.85, 10.69, 2.44], [10.63, 10.58, 10.45], [4.93, 7.25, 1.41], [7.68, 0.11, 6.46], [1.7, 6.32, 7.04], [2.33, 8.58, 6.36], [4.01, 7.26, 4.88], [0.45, 8.26, 1.7], [9.83, 10.11, 4.95], [5.97, 1.88, 6.8], [3.82, 4.99, 1.97], [7.95, 0.63, 10.22], [4.95, 2.11, 4.5], [1.98, 1.02, 4.48], [6.04, 7.5, 3.52], [3.04, 9.94, 0.96], [9.18, 0.22, 1.93], [0.89, 3.08, 7.78], [7.69, 7.22, 8.06], [7.64, 8.34, 5.43], [8.7, 2.94, 1.22], [7.86, 5.64, 5.61], [0.27, 3.08, 5.16], [3.57, 2.59, 10.31], [9.38, 10.05, 8.22], [0.35, 5.44, 9.55], [6.18, 10.6, 8.67], [8.86, 2.63, 7.49], [9.74, 4.95, 7.04], [7.41, 5.86, 2.35], [6.7, 1.51, 2.78], [10.39, 8.0, 9.82], [8.72, 1.67, 4.56], [3.59, 1.48, 2.06], [2.2, 7.06, 10.69], [10.82, 2.29, 2.46]], "Sc": [[9.08, 3.55, 5.55], [4.5, 9.53, 8.22], [0.72, 7.43, 5.46], [8.53, 7.15, 9.89], [10.1, 9.3, 3.09], [7.89, 4.79, 0.74], [4.48, 3.29, 2.77], [1.3, 7.37, 8.73], [5.11, 0.05, 2.55]], "Si": [[10.6, 9.56, 9.23]], "Ta": [[8.54, 1.77, 2.66], [6.59, 10.26, 10.54], [2.57, 10.21, 5.42], [5.18, 3.65, 5.9], [1.67, 1.53, 2.64], [8.99, 9.36, 6.37], [4.33, 6.38, 3.09], [0.58, 4.4, 3.55], [6.89, 7.73, 1.51], [3.53, 6.86, 6.74], [6.75, 1.28, 5.11], [2.1, 9.08, 2.38], [10.38, 4.03, 8.67], [7.83, 5.48, 7.5], [3.28, 0.71, 10.83], [1.63, 2.24, 6.26], [5.15, 3.55, 10.26]]}}, "density": {"method": "The volume that VASP's r²SCAN+rVV10 gave after the learned potential's quench.", "known_error": "It was 4% from the measured density (root mean square) in 45 oxide glasses and dense films.", "g_per_cm3": 7.26}, "thermal_conductivity": {"method": "Calculated by the harmonic theory of Allen and Feldman, in r²SCAN+rVV10 without spin, by our plane-wave PAW DFT code. That relaxed the cell's atoms again at its volume, to 0.003 eV/Å, and found its force constants by perturbation theory, at 500 eV and Γ. They were interpolated to 4×4×4 wavevectors, with the long-ranged forces of the Born charges. A mode's diffusivity sums its couplings to the others by the heat flux, and we gave that sum's delta function a Gaussian's standard deviation of 1.1 meV, which is four spacings of the lower half of the modes. The modes have Bose–Einstein statistics, and the structure is frozen at every temperature. Anharmonicity, the long free paths of sound waves, any electrons' heat and a film's interfaces are left out.", "known_error": "It usually reads low, and it failed its check on films. For about 55 bulk oxide glasses at room temperature, it gave a median 0.8 of the measured value, and 0.65 to 1.1 for eight in ten. About a quarter of those were measured as diffusivities, which we multiplied by our own heat capacities. For 19 oxide and nitride films the median was 0.8 too, but that range was 0.5 to 1.6, and it predicted the changes between one laboratory's films no better than assuming none. In–Zn and In–Ga–Zn oxides read 0.45 to 0.75, and no oxide of Hf or Zr could be checked. Other temperatures are nearly unchecked, and the cold values can be much lower still, as Si₃N₄'s was at 100 K.", "cautions": ["Some of these results are doubtful; see the notes after them."], "at_300_k_w_per_m_k": 0.747, "along_x_y_and_z_at_300_k_w_per_m_k": [0.749, 0.734, 0.757], "by_temperature_w_per_m_k": {"100 K": 0.374, "150 K": 0.512, "200 K": 0.615, "250 K": 0.691, "300 K": 0.747, "400 K": 0.818, "500 K": 0.859, "600 K": 0.884}, "notes_on_the_results": {"cautions": ["In this cell, some interpolated modes away from Γ are imaginary, and are left out."]}}, "dielectric_response": {"method": "Perturbation theory in r²SCAN+rVV10 by our DFT code, on a shifted 2×2×2 mesh, with the ions' part from the harmonic modes at Γ. One soft mode can dominate that part in a cell.", "known_error": "These weren't themselves checked against measurements. In 356 oxide cells both constants were a median 2% above those of a method in VASP, whose static constant erred by about 25% against measured oxides. That one was 1.6 to 1.8 times too high for five of nine films with much La or Zr, and only 0.4 to 0.6 of the four highest measured constants, those of Nb₂O₅, SrTa₂O₆, LaLuO₃ and a bismuth borate.", "electronic_dielectric_constant": 4.33, "static_dielectric_constant": 17.6, "mean_born_charges_e": {"Hf": 5.3, "O": -2.41, "Sc": 3.91, "Si": 3.77, "Ta": 5.76}}, "run_times": ["r²SCAN+rVV10 relaxation, perturbation theory with a field and Allen–Feldman sums in our DFT code (103 atoms): 655 s on 16 vCPUs (AMD EPYC)."]}